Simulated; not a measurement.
{"formula": "K2LaYTe4", "space_group": "P2/m", "property": "electric field gradients and quadrupole couplings", "method": {"name": "r²SCAN+rVV10", "program": "dft", "known_error": "In our tests on 74 crystals, 83 quadrupole couplings of various elements lay typically 10% from the measured ones, and within 25% four times in five, though small ones can be far off."}, "notes": ["The gradients are for atoms at rest. Vzz is the tensor's principal value of largest size. A coupling is the size of eQVzz/h, for the isotope's tabulated quadrupole moment Q (Stone, IAEA, INDC(NDS)-0833, 2021). A site's number counts its element's sites in the structure's order.", "Spin–orbit coupling is left out, which can move the gradients at and beside Te. In our tests it moved some heavy elements' by next to nothing, and Bi's in Bi₂Se₃ by over half.", "The remaining notes are on the crystal's structure and ground state.", "The gap in r²SCAN+rVV10 is typically 20 to 30% too narrow, by our tests.", "With spin–orbit coupling a gap in r²SCAN+rVV10 is usually too narrow, so it needn't be nearer the real one than the gap without."], "structure": {"cell": {"a": 7.929, "b": 4.573, "c": 8.515, "beta": 108.04}, "sites": [["K", "1a", 0, 0, 0], ["K", "1e", 0.5, 0.5, 0], ["La", "1f", 0, 0.5, 0.5], ["Y", "1g", 0.5, 0, 0.5], ["Te", "2m", 0.2498, 0, 0.7185], ["Te", "2n", 0.2718, 0.5, 0.2864]], "relaxed_in": "r²SCAN+rVV10", "starting_structure": "a calculated one from the Alexandria database"}, "values": {"sites": {"K1": {"Vzz_1e21_V_per_m2": -0.66, "asymmetry": 0.1, "isotope": "39K", "quadrupole_coupling_size_MHz": 0.959, "highest_NQR_line_MHz": 0.48}, "K2": {"Vzz_1e21_V_per_m2": -0.81, "asymmetry": 0.14, "isotope": "39K", "quadrupole_coupling_size_MHz": 1.17, "highest_NQR_line_MHz": 0.589}, "La": {"Vzz_1e21_V_per_m2": 1.77, "asymmetry": 0.57, "Vzz_axis": "along c", "isotope": "139La", "quadrupole_coupling_size_MHz": 8.81, "highest_NQR_line_MHz": 1.82}, "Y": {"Vzz_1e21_V_per_m2": 0.63, "asymmetry": 0.36}, "Te1": {"Vzz_1e21_V_per_m2": 5.07, "asymmetry": 0.38}, "Te2": {"Vzz_1e21_V_per_m2": -5.28, "asymmetry": 0.47}}}, "ground_state": {"method": "r²SCAN+rVV10", "program": "dft", "energy_above_hull_meV_per_atom": 7, "magnetic_order": "none"}, "run_times": {"this_property": ["r²SCAN+rVV10 single point with electric field gradients (8 atoms, 140 k-points): 36 s on 4 vCPUs (Intel Xeon)."]}}